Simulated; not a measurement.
{"formula": "Sc2Ru12P7", "space_group": "P-6", "property": "Mössbauer parameters", "of": {"nucleus": "99Ru"}, "method": {"name": "r²SCAN", "program": "dft", "known_error": "In our tests its isomer shifts missed 11 measured ones by 0.06 mm/s on average, of a range of 1.9."}, "notes": ["The parameters are for atoms at rest. Velocities are for the γ ray of 89.4 keV. The coupling is eQVzz, for the excited level's tabulated quadrupole moment Q of +231 mb (Stone, IAEA, INDC(NDS)-0833, 2021). A site's number counts its element's sites in the structure's order.", "The isomer shift is against Ru metal, from the density at the nucleus by a straight line that is fitted to the measured shifts of 11 sites. Four of those are complex ions, which we calculated in salts of our own choice. We haven't compared this nucleus's calculated couplings with measured ones."], "values": {"sites": {"Ru1": {"isomer_shift_mm_per_s": -0.36, "quadrupole_coupling_mm_per_s": -0.35, "Vzz_1e21_V_per_m2": -4.54, "asymmetry": 0.04, "Vzz_axis": "at right angles to c (towards a neighbouring P)"}, "Ru2": {"isomer_shift_mm_per_s": -0.28, "quadrupole_coupling_mm_per_s": 0.27, "Vzz_1e21_V_per_m2": 3.47, "asymmetry": 0.74, "Vzz_axis": "at right angles to c"}, "Ru3": {"isomer_shift_mm_per_s": -0.37, "quadrupole_coupling_mm_per_s": 0.41, "Vzz_1e21_V_per_m2": 5.32, "asymmetry": 0.23, "Vzz_axis": "at right angles to c"}, "Ru4": {"isomer_shift_mm_per_s": -0.62, "quadrupole_coupling_mm_per_s": 0.73, "Vzz_1e21_V_per_m2": 9.47, "asymmetry": 0.75, "Vzz_axis": "at right angles to c"}}, "mean_isomer_shift_mm_per_s": -0.41}, "structure": {"cell": {"a": 9.29, "c": 3.889}, "sites": [["Sc", "1a", 0, 0, 0], ["Sc", "1d", "1/3", "2/3", 0.5], ["Ru", "3j", 0.0933, 0.4016, 0], ["Ru", "3j", 0.3927, 0.2241, 0], ["Ru", "3k", 0.0594, 0.7791, 0.5], ["Ru", "3k", 0.5445, 0.1254, 0.5], ["P", "1e", "2/3", "1/3", 0], ["P", "3j", 0.0941, 0.643, 0], ["P", "3k", 0.2642, 0.0511, 0.5]], "relaxed_in": "r²SCAN", "starting_structure": "a calculated one from the Materials Project"}, "ground_state": {"method": "r²SCAN", "program": "dft", "energy_above_hull_meV_per_atom": 0, "magnetic_order": "none"}, "notes_on_the_results": {"notes": ["By Löwdin's projections, Ru1's d orbitals hold 7.48 electrons, and dxy + dx²−y² − (dxz + dyz)/2 − dz² is +0.02, with z along the axis of Vzz; Ru3's d orbitals hold 7.50 electrons, and dxy + dx²−y² − (dxz + dyz)/2 − dz² is −0.09, with z along the axis of Vzz; Ru4's d orbitals hold 7.39 electrons, and dxy + dx²−y² − (dxz + dyz)/2 − dz² is +0.09, with z along the axis of Vzz. These counts move charge from anions to cations, so they compare only between sites with like neighbours, and to about 0.03 electron. A positive imbalance makes Vzz more positive, but uneven p orbitals, which aren't counted, often outweigh it."]}, "run_times": {"this_property": ["r²SCAN single point with electric field gradients, 2 runs (21 atoms): 19 s (351 k-points) and 33 s (784 k-points) on 16 vCPUs (AMD EPYC).", "r²SCAN single point (21 atoms, 351 k-points): 28 s on 16 vCPUs (AMD EPYC).", "Together these used 21 vCPU-minutes."]}}